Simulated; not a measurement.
{"formula": "MnAlF5", "space_group": "C2/c", "property": "lattice thermal conductivity", "of": {"temperature_K": 300}, "method": {"name": "the phonons' Boltzmann equation with three-phonon, four-phonon and isotope scattering but none by spins, and wave-like tunnelling between branches, on forces from r²SCAN+U", "program": "The DFT code, phono3py 4.13 and FourPhonon 1.3, with our own scripts for the force constants", "known_error": "In our test of r²SCAN near 300 K on 7 crystals with such strongly damped phonons, it was typically a factor of 1.4 from the measured value, and mostly too low. None of those was a metal or a magnet, or held hydrogen."}, "notes": ["The crystal is taken as perfectly ordered, and any mixing of its elements on one kind of site, as in a solid solution, would usually lower the conductivity, and greatly if their masses differ widely.", "The conductivity is a mean over directions, for the perfect lattice as it is at 0 K, whether or not that survives to this temperature.", "The force constants were fitted to the forces in 100 randomly displaced supercells, with Born charges found by perturbation theory with PBEsol+U, on the crystal as relaxed in that, with a U of 3.9 eV on Mn.", "The forces are those of the antiferromagnetic state that was calculated, at 0 K. Heat that the spins carry is left out, and so is their scattering of phonons. That scattering would lower the lattice's part, above all where the spins are disordered. In our test at 300 K, MnF₂, MnO and MnTe, and NiO and Fe₂O₃ with a U, came out at 0.7 to 1.4 times their measured conductivities, but Cr₂O₃ at 3.4 times.", "The strongest bonds set the cubic forces' share, which says little of a loosely held atom.", "The carriers' medians are weighted by the heat that each mode carries, and that of the free path needn't be the product of the other two. These medians follow whichever modes still carry the heat, so more scattering can raise them.", "The carriers' speed along a direction is only its part that way, and the figures that name no direction are of the mean.", "Branches are counted from the lowest at each wavevector.", "The phonons' mesh has 630 wavevectors, and a listed mode's share of the heat is that of all its equivalent wavevectors together. The modes nearest Γ also stand for the longer waves that the mesh misses, so their shares, and those of the lowest frequencies, depend on the mesh. The four-phonon rates are sampled at random, so the lifetime and share of a mode that is scattered mostly that way can be far off.", "Tunnelling between branches is in the conductivity, and is left out of the shares of the heat and of the medians.", "An element's sites are numbered in the order in which the structure lists them.", "The heat capacity and the diffusivity too are the vibrations' alone.", "Wavevectors q are in the reciprocal axes of the conventional cell.", "The remaining notes are on the crystal's structure and ground state.", "In our tests on five chlorides and bromides, the gap in r²SCAN with a U was up to 1.5 eV too narrow. We have tested no fluoride, whose gap may be several eV too narrow.", "r²SCAN+U can choose the wrong magnetic order, or give one to a crystal that really has none."], "caution": "Some of these results are doubtful; see the notes after them.", "structure": {"cell": {"a": 8.4, "b": 6.174, "c": 7.171, "beta": 115.35}, "sites": [["Mn", "4e", 0, 0.4671, 0.25], ["Al", "4a", 0, 0, 0], ["F", "4e", 0, 0.0544, 0.25], ["F", "8f", 0.015, 0.2905, 0.9776], ["F", "8f", 0.2327, 0.0234, 0.6198]], "relaxed_in": "r²SCAN+U (U = 1.7 eV on Mn)", "starting_structure": "a calculated one from the Open Quantum Materials Database"}, "values": {"conductivity_W_per_m_K": 2.8, "conductivity_by_axis_W_per_m_K": {"a": 3.2, "b": 1.6, "c": 3.6}, "principal_conductivities_W_per_m_K": [1.6, 3.0, 3.6], "isotopically_pure_conductivity_W_per_m_K": 2.8, "conductivity_in_100_nm_grains_W_per_m_K": 2.6, "conductivity_by_axis_within_one_100_nm_grain_W_per_m_K": {"a": 3.0, "b": 1.6, "c": 3.5}, "frequency_below_which_heat_is_carried_in_100_nm_grains_cm-1": {"50%": 125, "90%": 470}, "percent_of_heat_by_the_lowest_three_branches_in_100_nm_grains": 34, "lattice_thermal_diffusivity_mm2_per_s": 1.0, "isochoric_heat_capacity_MJ_per_m3_K": 2.77, "heat_carriers": {"median_free_path_nm": 1.8, "median_speed_km_per_s": 2.8, "median_lifetime_ps": 0.68, "percent_of_heat_capacity_that_carries_half_the_heat": 7.1}, "heat_carriers_along_the_best_direction": {"median_speed_km_per_s": 2.3, "median_lifetime_ps": 0.57, "percent_of_heat_capacity_that_carries_half_the_heat": 6.3}, "heat_carriers_along_the_worst_direction": {"median_speed_km_per_s": 2.0, "median_lifetime_ps": 0.82, "percent_of_heat_capacity_that_carries_half_the_heat": 2.3}, "frequency_below_which_heat_is_carried_cm-1": {"50%": 115, "90%": 459}, "percent_of_heat_by_frequency_cm-1": {"0 to 100": 46, "100 to 200": 23, "200 to 300": 9, "300 to 400": 6, "400 to 500": 9, "500 to 600": 4, "over 600": 3}, "percent_of_heat_by_branch": {"1": 13, "2": 15, "3": 10, "4": 6, "5": 4, "6": 2, "7 to 42": 50}, "modes_that_carry_the_most_heat": [{"branch": 2, "at": "q = (0, 0, 1/7)", "equivalent_wavevectors": 2, "frequency_cm-1": 32, "speed_km_per_s": 7.3, "lifetime_ps": 9.1, "percent_of_heat": 3.5}, {"branch": 2, "at": "q = (0, 1/9, 1/7)", "equivalent_wavevectors": 4, "frequency_cm-1": 35, "speed_km_per_s": 6.3, "lifetime_ps": 4.7, "percent_of_heat": 2.2}, {"branch": 2, "at": "q = (1/5, 0, 0)", "equivalent_wavevectors": 2, "frequency_cm-1": 22, "speed_km_per_s": 2.5, "lifetime_ps": 25, "percent_of_heat": 1.2}, {"branch": 3, "at": "q = (1/5, 0, −1/7)", "equivalent_wavevectors": 2, "frequency_cm-1": 47, "speed_km_per_s": 5.2, "lifetime_ps": 5.0, "percent_of_heat": 1.1}, {"branch": 1, "at": "q = (0, 2/9, 1/7)", "equivalent_wavevectors": 4, "frequency_cm-1": 42, "speed_km_per_s": 5.7, "lifetime_ps": 3.3, "percent_of_heat": 1.0}, {"branch": 2, "at": "q = (0, 1/9, 0)", "equivalent_wavevectors": 2, "frequency_cm-1": 21, "speed_km_per_s": 3.5, "lifetime_ps": 14, "percent_of_heat": 1.0}, {"branch": 1, "at": "q = (1/5, 0, −1/7)", "equivalent_wavevectors": 2, "frequency_cm-1": 28, "speed_km_per_s": 3.4, "lifetime_ps": 9.2, "percent_of_heat": 0.9}, {"branch": 1, "at": "q = (1/5, 1/9, 0)", "equivalent_wavevectors": 4, "frequency_cm-1": 31, "speed_km_per_s": 3.0, "lifetime_ps": 7.3, "percent_of_heat": 0.8}], "heat_capacity_weighted_anharmonic_linewidth_percent_of_frequency": 6.2, "cubic_forces_at_classical_thermal_displacements_percent_of_harmonic": 17, "four_phonon_percent_of_heat_carrying_phonons_scattering": 25, "tunnelling_percent_of_conductivity": 27}, "ground_state": {"method": "r²SCAN+U", "program": "dft", "energy_above_hull_meV_per_atom": 13, "magnetic_order": "antiferromagnetic"}, "notes_on_the_results": {"notes": ["The direction of the lowest principal value lies along b.", "The conductivity would be 34% higher without four-phonon scattering, and 2% lower in the relaxation-time approximation.", "Our own correction for the longest sound waves, which phono3py's mesh samples poorly, gives 5% of the conductivity.", "The grains' walls are taken to scatter every phonon. The conductivity in grains includes 0.74 W/(m K) of tunnelling, which was calculated again with the walls' scattering added to the modes' widths. The values by axis within one grain include tunnelling.", "Tunnelling isn't calculated again for the mean values without four-phonon scattering and with one isotope of each element, but is held at 0.74 W/(m K).", "By the fitted force constants, the lowest optical mode at Γ is 36 cm⁻¹, with 100% of its kinetic energy on F (53% on F3 and 45% on F2); and the lowest mode of the waves that double the cell, at q = (1/2, 1/2, 0), is 24 cm⁻¹, with 100% of its kinetic energy on F (58% on F3 and 26% on F1). Under 40 cm⁻¹ the fit can be off by tens of cm⁻¹, and can hide a weak instability. A mode can be low because its atoms are heavy, so these shares needn't show which atom is held most loosely.", "At 300 K its phonons are strongly damped. Heat then also shifts their frequencies, which is left out, and can change the value by a third or more.", "In its harmonic spectrum, by frozen waves, a mode at Γ or on the zone's boundary is too soft, beside the calculation's noise, to be sure of its frequency or that it's real."]}, "run_times": {"this_property": ["Drawing of randomly displaced supercells: 2 s on 4 vCPUs (AMD EPYC).", "r²SCAN+U single point, 100 runs (spin-polarised): from 8 s (42 atoms, 2×2×2 k-mesh) to 32 s (70 atoms, 2×2×2 k-mesh) on 16 vCPUs, summing to 30 min.", "r²SCAN+U single point, 4 runs (42 atoms, 4 k-points, spin-polarised): 24 to 26 s each on 4 vCPUs (Intel Xeon), summing to 99 s.", "PBEsol+U single point (14 atoms, 60 k-points, spin-polarised): 18 s on 4 vCPUs (Intel Xeon).", "PBEsol+U single point (14 atoms, 245 k-points, spin-polarised): 20 s on 16 vCPUs (Intel Xeon).", "PBEsol+U relaxation (14 atoms, 60 k-points, spin-polarised, 7 steps): 14 s on 16 vCPUs (Intel Xeon).", "PBEsol+U single point with band energies, 2 runs (14 atoms, 245 k-points, spin-polarised): 14 s (bands at 20 k-points) and 25 s (bands at 106 k-points) on 16 vCPUs (Intel Xeon).", "PBEsol+U DFPT permittivity and Born charges with their ground state (14 atoms, 60 k-points, further k-points of its own for the field's response, spin-polarised): 21 s on 16 vCPUs (Intel Xeon).", "phono3py and FourPhonon, phonon Boltzmann transport with three-phonon scattering and randomly sampled four-phonon processes, after a fit of force constants to given forces (14 atoms, 630 three-phonon q-points): 6.2 min on 16 vCPUs (AMD EPYC).", "Together these used 10 vCPU-hours."]}}